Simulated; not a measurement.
{"step": "TiCpCl3* → TiCl3* + (Cp)*", "covered_by": "N(CH3)2*, 5 in the cell, or 3.7 a nm²", "abbreviations": {"Cp": "cyclopentadienyl, C5H5"}, "face": "C54-TiSi₂(111)", "about": "Part of a network of reactions for the thermal atomic layer deposition of TiSi2 on itself. The slab was cut from the crystal at rev-vdW-DF2's lattice (a = 4.805, b = 8.267, c = 8.541 Å), and is 6.9 Å thick, with its lowest 42% of atoms held and Si outermost. In rev-vdW-DF2 it had the lowest surface energy of 26 endings of 9 low-index faces that aren't polar, each in its smallest cell, at chemical potentials midway between those of the film's equilibria with its two neighbouring solids. In rev-vdW-DF2's tests of this slab with Cl, CO and an adatom, a finer k-mesh than the energies' moved an energy of adsorption by up to 0.01 eV (1.1%), a wider cell (where the site was the same) by 0.006 eV (0.5%), and more held layers by 0.04 eV (3.5%), where the percentages are of those energies' mean size. The film is taken to be this form of the crystal, though it may grow in another, or be amorphous.", "method": "Plane-wave PAW DFT in our DFT code. rev-vdW-DF2 made the structures and vibrations, from starts that learned potentials proposed, and r²SCAN+rVV10, optB88-vdW and RPBE are single points on those structures. optB88-vdW is close kin to rev-vdW-DF2, so their agreement shows little. RPBE has no dispersion, so it binds large fragments too weakly, to the slab and to each other. A star marks what is adsorbed. Energies are electronic, with no zero-point energy unless they say so. PET-MAD ran with D3 dispersion. The slab is Ti24Si48, with its lowest 30 atoms held, in a cell of 1.36 nm² by 27.5 Å, with a dipole correction. Its k-mesh is 2×2 shifted for structures and 3×3 for energies, which are extrapolated from a Gaussian smearing of 0.2 eV. Each energy had a search for lower electronic states. rev-vdW-DF2's also tested for a magnet, and the other methods have spin only where it found one. In a bond or a structure the slab's atoms are marked (s) and the layer's (l), and z is from the slab's highest atom under the layer alone. Atoms count as bonded within 1.22 times the sum of their covalent radii plus 0.1 Å, and hollows of different stacking aren't told apart. Wavenumbers are with the slab held still, so by the reduced mass the stretch of a bond to one of its atoms is too low, by up to about half where that atom is much the lighter. The layer is held still too, so the stretch of a heavy atom's bond to one of its light atoms can be several times too low. The layer's copies are spectators, and whatever the equation names is added to them. Every structure has that same count, which stay whole on the slab but are arranged anew, and its energy is taken against the layer alone, as its own search arranged it, which needn't be the lowest way. What is added can squeeze the spectators into the rest of a small cell, which can cost more than on a wide face at this coverage. Only a metal atom that is added, bare or in a complex, may bond to spectators, and not if one of its ligands is their like. Any other bond to one counts as another species, and so as another step. Whether such a layer would form, or last at a process's temperature, isn't tested here. Each reactant and product is at its lowest found, in a cell of its own with the whole layer. But TiCpCl3* was sought by landing the free molecule, so a lower form may lie behind a barrier. A path may pass through such a form, and the values still count from the given one.", "the_layer_alone_in_rev-vdW-DF2": {"copies_by_their_bonds": {"N to 1 Si and 1 Ti": 3, "N to 1 Si": 2}}, "search": "The learned potential PET-MAD began 32 scans, tried tops in 176 further arrangements of the spectators, and refined the lowest. DFT tried 3 of its lowest paths, and a lower one may exist. Moves between sites, of the spectators too, are taken to be faster than the step.", "known_errors": ["Against 15 barriers of small molecules on Ru, Rh, Ir and NiAl, derived from measurements (three are those of functionals that match molecular beams, one of them RPBE), the mean absolute error was 0.41 eV (46% of the mean size) in rev-vdW-DF2, 0.50 (55%) in r²SCAN+rVV10, 0.35 (39%) in optB88-vdW and 0.16 (18%) in RPBE. On average rev-vdW-DF2 put the 7 from the gas 0.56 eV (77%) too low, the 5 splittings on the surface 0.29 eV (31%) too low and the 3 recombinations 0.28 eV (22%) too high. In rev-vdW-DF2, 29 differences between them of over 0.2 eV (0.87 on average) were 58% off, and 86% had the right sign. So rev-vdW-DF2 missed our pass mark (0.2 eV and 25%, with differences under 50% off and 85% right in sign). RPBE met it. Trends between faces are barely tested. No measured case had a halogen, a precursor or a large ligand, or was on Mo or a silicide.", "In all 26 whole reactions that were checked against tabulated enthalpies (of metal halides, carbonyls and RuO₄), all four methods put the way from the gaseous precursor to the film too far uphill, by a mean 1.6 to 1.9 eV a molecule (47% to 57% of the mean size). Their spread doesn't show this error, and how it's shared among the steps is unknown.", "That check is of clean faces. Among spectators only two values were checked, water's binding among O on Ru and CO's barrier to burning among O on Rh (with 0.44 of a layer, against the measured 0.5), and the mean absolute error was 0.18 eV (20% of the mean size) in rev-vdW-DF2, 0.33 (37%) in r²SCAN+rVV10, 0.18 (21%) in optB88-vdW and 0.27 (30%) in RPBE. These are too few for a pass.", "A lower arrangement may exist. A fragment that is no step's reactant has seldom had such a start.", "Of 161 random states and tops on covered faces, a search twice as long from another seed found one lower by over 0.1 eV for 29 (18%), by 1.12 eV at most, and only a higher one for 25. It found one for 1 of the 2 that had none.", "In 14 random cases with no spin in the narrower cells, VASP's r²SCAN+rVV10 gave the saddles' heights over their two ends within 0.008 eV of this program's on average (1.0% of their mean size), and 0.04 eV at worst."], "outcome": "On the lowest proposed path DFT couldn't converge this step's saddle, so the barrier is only an estimate, which may be too high or too low. The top is no stationary point: DFT relaxed it with its reacting coordinates held where PET-MAD's path was highest, and with springs on any other bond within the adsorbate that was about to part. Its distances from the slab were held too, as a first relaxation slid away from that point or was otherwise unsound. ", "top_above_the_reactants_eV": {"clean": {"rev-vdW-DF2": 0.93, "r²SCAN+rVV10": 1.06, "optB88-vdW": 1.06, "RPBE": 1.73}}, "top_above_the_free_molecule_eV": {"clean": {"rev-vdW-DF2": 0.34, "r²SCAN+rVV10": 0.46, "optB88-vdW": 0.34, "RPBE": 2.1}}, "in_rev-vdW-DF2": {"apart": {"TiCpCl3*": "it lies clear of the slab"}, "at_the_top": {"bonds_to_the_slab_Å": {"Ti1–Si(s)": [2.53]}, "own_bonds_Å": {"C2–C4": 1.41, "C4–C6": 1.43, "C6–C8": 1.41, "C2–C10": 1.41, "C8–C10": 1.43, "Ti1–Cl12": 2.22, "Ti1–Cl13": 2.26, "Ti1–Cl14": 2.23}, "bader_charge_e": -0.28, "bader_charges_e": {"Ti1": 1.69, "C2": -0.05, "C4": -0.06, "C6": -0.07, "C8": -0.12, "C10": -0.04, "Cl12": -0.55, "Cl13": -0.6, "Cl14": -0.57}, "work_function_eV": {"the_layer_alone": 3.29, "with_it": 4.85}, "moment_of_the_cell_μB": 0.43, "wavenumbers_cm-1": "91i 34 45 65 70 77 89 95 103 107 113 127 143 158 177 322 412 438 543 553 610 675 708 723 746 822 849 945 975 993 1008 1122 1204 1235 1250 1401 1432 3107 3114 3126 3132 3143", "to_the_nearest_spectators_Å": ["Cl13–H(l) 2.56", "Ti1–H(l) 3.00", "Cl14–C(l) 3.22"], "structure_Å": "Ti1 0.00 0.00 2.89; C2 0.43 -3.26 6.10; H3 1.09 -4.08 6.36; C4 -0.87 -3.37 5.57; H5 -1.40 -4.30 5.37; C6 -1.38 -2.06 5.36; H7 -2.38 -1.81 5.01; C8 -0.39 -1.14 5.76; H9 -0.53 -0.06 5.87; C10 0.73 -1.89 6.22; H11 1.66 -1.46 6.60; Cl12 1.36 1.54 3.75; Cl13 -2.02 0.76 3.55; Cl14 1.04 -1.97 2.85; Si(s) -0.03 0.04 0.36; H(l) -4.13 0.94 2.12; H(l) 2.72 -0.09 1.62; C(l) -0.99 -4.36 2.16"}}, "notes": ["In RPBE the reactant lies above the free molecule at this structure, so barriers and rates from that state mean little there."], "notes_on_the_results": {"doubts": ["The top, with the layer, moves an atom of the slab by about 1.72 Å, so it doesn't simply lie on the face as that was cut."]}, "run_times": ["a search for a fragment's layers with the learned potential PET-MAD (180 atoms): 5,243 s on 16 vCPUs (AMD EPYC).", "anneals by molecular dynamics, and relaxations with a learned potential, and not DFT (117 atoms): 127 s on one shared H100.", "relaxations with a learned potential, and not DFT (117 atoms): 2 s on one shared H100.", "rev-vdW-DF2 relaxation of a slab in our DFT code, 5 runs (117 atoms): 136 to 348 s each on 16 vCPUs (AMD EPYC, Intel Xeon).", "rev-vdW-DF2 single point on a slab in our DFT code, with a search for lower electronic states, 3 runs (117 atoms): 24 to 427 s each on 16 vCPUs (AMD EPYC, Intel Xeon).", "a search for a fragment's poses with the learned potential PET-MAD (86 atoms): 881 s on 16 vCPUs (AMD EPYC).", "a search for a step's saddles with the learned potential PET-MAD, 2 runs (86 to 131 atoms): 2,396 to 4,538 s each on 16 vCPUs (AMD EPYC).", "a search for a fragment's poses among spectators with the learned potential PET-MAD (131 atoms): 425 s on 16 vCPUs (Intel Xeon).", "rev-vdW-DF2 search for a saddle and its ends in our DFT code, with the learned potential PET-MAD choosing the steps, 2 runs (131 atoms): 2,071 to 12,903 s each on 16 vCPUs (Intel Xeon).", "r²SCAN+rVV10 single point on a slab in our DFT code, with a search for lower electronic states (117 atoms): 289 s on 16 vCPUs (Intel Xeon).", "optB88-vdW single point on a slab in our DFT code, with a search for lower electronic states (117 atoms): 151 s on 16 vCPUs (Intel Xeon).", "RPBE single point on a slab in our DFT code, with a search for lower electronic states (117 atoms): 59 s on 16 vCPUs (Intel Xeon).", "rev-vdW-DF2 relaxation of a held top in our DFT code, with the learned potential PET-MAD choosing the steps (131 atoms): 154 s on 16 vCPUs (AMD EPYC).", "rev-vdW-DF2 single point on a slab in our DFT code, with a search for lower electronic states (131 atoms): 353 s on 32 vCPUs (Intel Xeon).", "r²SCAN+rVV10 single point on a slab in our DFT code, with a search for lower electronic states (131 atoms): 285 s on 32 vCPUs (AMD EPYC).", "optB88-vdW single point on a slab in our DFT code, with a search for lower electronic states (131 atoms): 190 s on 32 vCPUs (AMD EPYC).", "RPBE single point on a slab in our DFT code, with a search for lower electronic states (131 atoms): 180 s on 32 vCPUs (AMD EPYC).", "rev-vdW-DF2 force constants of an adsorbate by finite differences in our DFT code, 3 runs (131 atoms): 919 to 2,848 s each on 16 vCPUs (AMD EPYC, Intel Xeon)."]}